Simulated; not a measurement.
{"formula": "PtAu2F6", "space_group": "P2_1/c", "property": "refractive index and optical absorption", "method": {"name": "r²SCAN+rVV10 by independent particles, moved to HSE06's gap, without excitons, local fields, phonons or spin–orbit coupling", "program": "dft", "known_error": "In our tests on 54 crystals with direct gaps over 1.2 eV, it missed the refractive index measured below the gap by 3% on average, while Abbe numbers were about a quarter too high, and absorption near the edge was often only half the measured."}, "notes": ["The onsets share the error of HSE06's gap. We have no test on such crystals, and in our tests on nine compounds of Pd, Pt or Ir without moments, none an oxide, fluoride or chloride, HSE06 missed the measured gap by 0.3 eV on average, either way."], "caution": "Some of these results are doubtful; see the notes after them.", "values": {"refractive_index_at_long_wavelengths": 2.23, "electronic_permittivity": 4.97, "refractive_index_at_589_nm": 2.87, "refractive_index_at_589_nm_by_polarisation": {"at 32° from c": 2.0, "along b": 3.18, "at 40° from a": 3.24}, "birefringence_at_long_wavelengths": 0.514, "birefringence_at_589_nm": 1.24, "abbe_number": null, "onset_of_direct_absorption_at_1_per_μm_eV": 2.13, "onset_above_band_gap_eV": 0.52, "onset_of_direct_absorption_at_10_per_μm_eV": 2.21, "direct_absorption_at_589_nm_per_μm": 0.48, "efficiency_of_an_ideal_solar_cell_0.5_μm_thick_by_direct_absorption_percent": 15.9}, "structure": {"cell": {"a": 5.413, "b": 5.523, "c": 8.653, "beta": 98.77}, "sites": [["Pt", "2a", 0, 0, 0], ["Au", "4e", 0.4569, 0.1961, 0.7503], ["F", "4e", 0.0222, 0.5079, 0.7249], ["F", "4e", 0.2152, 0.2135, 0.5328], ["F", "4e", 0.3064, 0.6943, 0.5302]], "relaxed_in": "r²SCAN+rVV10", "starting_structure": "a calculated one from the Alexandria database"}, "ground_state": {"method": "r²SCAN+rVV10", "program": "dft", "energy_above_hull_meV_per_atom": 66, "magnetic_order": "none"}, "notes_on_the_results": {"notes": ["Every transition is moved up by 0.92 eV, which makes the least direct gap 1.81 eV, as in HSE06. The band gap in HSE06 is 1.61 eV, and without phonons nothing is absorbed between the two.", "The transition across r²SCAN+rVV10's least direct gap, at Γ, is weak: its Kane energy 2|p|²/m is 0.01 eV, as a mean over polarisations. No transition at that point up to 3.0 eV higher has a mean Kane energy of 1 eV.", "Direct absorption that is under 1 per μm, but can still matter in a thick piece, begins at the least direct gap of 1.81 eV.", "Some polarisation reaches 1 per μm at 2.11 eV, and at 2.55 eV all of them do, a spread of 0.44 eV. The first polarisation lies at 47° from a and the last at 28° from c, 80° apart.", "Up to 9 eV, the mean ε₂, smoothed, has peaks of 5.1 at 2.4 eV, 3.7 at 5.1 eV, 5.8 at 7.3 eV and 3.9 at 8.2 eV.", "Light of 589 nm lies above the direct gap, so the index there is the real part of a complex one, which we haven't tested and which can change fast with the wavelength. The mean index doesn't rise from 656 nm to 486, where it is 2.55 and 2.07, so it has no Abbe number.", "Sunlight (AM1.5G) offers 25.3 mA/cm² above the band gap of 1.61 eV, of which a film 500 nm thick on a mirror, with no reflection at its front, absorbs 13.4 by direct transitions. With only the radiative loss of a perfect absorber with that gap, a film's efficiency would be 15.9%. That is as uncertain as the absorption near the edge.", "The shift exceeds the gap that it corrects, so the strength of the absorption near the edge is uncertain. Local fields would lower the index and the absorption most for light polarised perpendicular to its layers. In our tests on four layered semiconductors, that index less the one within the layers was 0.2 to 0.6 too high, so a large birefringence may be half the real one, and a small one many times too small or of the wrong sign. If p, d or f levels of Pt and Au form a band edge, spin–orbit coupling mixes them, which can brighten a weak or forbidden transition, though not one that parity forbids, and can shrink the spread between polarisations.", "Spin–orbit coupling, which is left out, narrows the least direct gap by 0.14 eV, and may move the onsets by as much.", "The remaining notes are on the crystal's structure and ground state.", "The crystal's relaxation moved far from the starting structure.", "In our tests on compounds of Rh, Ir, Pd, Pt or Au with oxygen or a halogen, so narrow a gap in r²SCAN+rVV10 was typically 45 to 65% narrower than HSE06's, which may itself be too wide."]}, "run_times": {"this_property": ["HSE06 single point with band energies (18 atoms, 60 k-points, bands at 8 k-points): 65 s on 16 vCPUs (AMD EPYC).", "r²SCAN+rVV10 single point with independent-particle optics, 2 runs (18 atoms, 120 k-points): 16 s (1 k-point for the optics, 34 empty bands) and 6.0 min (65 empty bands) on 16 vCPUs (AMD EPYC).", "Together these used 2.0 vCPU-hours."]}}